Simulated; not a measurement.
{"formula": "Sr3Ag3Au8", "space_group": "Immm", "property": "optical response and colour of a metal", "method": {"name": "r²SCAN", "program": "dft", "known_error": "In our tests on 21 metals, its reflectance near 633 nm missed the measured one by 4 percentage points in the median, but by 19 to 28 in copper, TiN and AuAl₂, and in an earlier test by 38 in VN."}, "notes": ["The spectrum is that of independent particles, without local fields or spin–orbit coupling. The free electrons' damping isn't calculated, but taken as 0.1 eV. The transitions between bands are smeared by 0.1 eV, and their lifetimes, which would smooth peaks and dips, are left out.", "A reflectance is a flat surface's at normal incidence, and the colour is that of its mirror reflection in daylight. They and ε are means over polarisations. The film is free-standing and has that mean ε, and the sunlight is AM1.5G. The sphere is far smaller than the wavelength, and a value for a range is a mean over photon energy.", "r²SCAN puts the filled d bands of Ag and Au too high, so any transitions from them begin too low, in a true metal by some tenths of an eV.", "The lowest plasmon is taken as the first energy at which ε₁ rises through zero with an ε₂ under 2, or under 5 if that zero is sharp."], "structure": {"cell": {"a": 4.625, "b": 9.772, "c": 13.881}, "sites": [["Sr", "2a", 0, 0, 0], ["Sr", "4i", 0, 0, 0.2942], ["Ag", "2d", 0.5, 0, 0.5], ["Ag", "4h", 0, 0.1824, 0.5], ["Au", "8l", 0, 0.2835, 0.1268], ["Au", "8l", 0, 0.3609, 0.337]], "relaxed_in": "r²SCAN", "starting_structure": "a calculated one from the Alexandria database"}, "values": {"unscreened_plasma_energy_of_free_electrons_eV": 4.4, "least_unscreened_plasma_energy_over_polarisations_eV": 3.62, "polarisation_of_plasmon_and_onset": "along a", "lowest_plasmon_eV": null, "interband_onset_eV": null, "reflectance_percent": {"450 nm": 47, "550 nm": 58, "633 nm": 68, "650 nm": 68}, "permittivity_at_633_nm": {"ε1": -10, "ε2": 12}, "interband_ε2": {"0.5 eV": 48, "0.75 eV": 46, "1 eV": 35, "1.25 eV": 26, "1.5 eV": 22, "2 eV": 11, "3 eV": 6.8, "5 eV": 4.5}, "plasmonic_quality_−ε1/ε2_at_633_nm": 0.82, "colour_CIELAB": {"L*": 82, "a*": 2, "b*": 11, "C*": 12}, "sunlight_absorbed_by_an_opaque_piece_percent": 36, "daylight_through_a_10_nm_film_percent": 39, "width_of_hyperbolic_range_eV": 0.0, "absorption_of_a_small_sphere_in_water_um2_per_um3": {"400 to 700 nm": 30, "700 to 1350 nm": 5.1}, "mean_interband_ε2_from_800_to_2500_nm": 36}, "ground_state": {"method": "r²SCAN", "program": "dft", "energy_above_hull_meV_per_atom": 21, "magnetic_order": "none"}, "notes_on_the_results": {"notes": ["The free electrons' plasma energy is 4.40 eV (5.4 along a, 4.0 along b and 3.6 along c). The plasmon is given for light polarised along a, where the crystal conducts best. That polarisation's ε₁ first rises through zero at 7.07 eV, but with an ε₂ of 2.2 that is too damped to count as a plasmon. With such a loss a zero counts only if its width is under a fifth of its energy, and this one's width is 5.62 eV. That polarisation has no plasmon up to 23 eV.", "For light polarised along a, the ε₂ of the transitions between bands is already over 1 at 0.3 eV, the lowest energy that is looked at, so no onset is given.", "At 633 nm, by axis, ε is −8.9 + 10i along a, −13 + 9.4i along b and −8.6 + 18i along c. Depending on the polarisation, it reflects 65% along a, 74% along b and 63% along c, a contrast of 12 points by the unrounded values.", "The absorption of a small sphere of it in water has no strong, clear peak between 0.5 and 5 eV, but rises to 92 μm² per μm³ by 5 eV. The sphere's plasmon needs ε₁ near −3.5 and a small ε₂.", "From 3.17 eV to 4.33 eV, ε₁ is negative for one polarisation and positive for another, and that is the widest of several such stretches. But to count as hyperbolic it has to be larger in size than ε₂ in both, and no such range is 0.05 eV wide. Within that stretch it comes nearest at 4.00 eV, where ε is −1.8 + 6.1i along a, 1.3 + 6.1i along b and −0.59 + 5.5i along c."]}, "run_times": {"this_property": ["r²SCAN single point with independent-particle optics (14 atoms, 288 k-points, 144-point k-mesh for the optics, 226 bands, k·p interpolation between the k-points): 68 s on 16 vCPUs (AMD EPYC)."]}}